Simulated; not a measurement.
{"formula": "Zn3Ga3Al", "space_group": "P6_3/m", "property": "electric field gradients and quadrupole couplings", "method": {"name": "r²SCAN", "program": "dft", "known_error": "In our tests on 74 crystals, 83 quadrupole couplings of various elements lay typically 10% from the measured ones, and within 25% four times in five, though small ones can be far off."}, "notes": ["The gradients are for atoms at rest. Vzz is the tensor's principal value of largest size. A coupling is the size of eQVzz/h, for the isotope's tabulated quadrupole moment Q (Stone, IAEA, INDC(NDS)-0833, 2021)."], "caution": "Some of these results are doubtful; see the notes after them.", "values": {"sites": {"Zn": {"Vzz_1e21_V_per_m2": -1.53, "asymmetry": 0.84, "isotope": "67Zn", "quadrupole_coupling_size_MHz": 4.51, "highest_NQR_line_MHz": 1.22}, "Ga": {"Vzz_1e21_V_per_m2": -1.26, "asymmetry": 0.38, "isotope": "69Ga", "quadrupole_coupling_size_MHz": 5.21, "highest_NQR_line_MHz": 2.67}, "Al": {"Vzz_1e21_V_per_m2": 0.65, "asymmetry": 0.0, "Vzz_axis": "along c", "isotope": "27Al", "quadrupole_coupling_size_MHz": 2.29, "highest_NQR_line_MHz": 0.687}}}, "structure": {"cell": {"a": 7.391, "c": 4.78}, "sites": [["Zn", "6h", 0.0564, 0.2347, 0.25], ["Ga", "6h", 0.4667, 0.3719, 0.25], ["Al", "2c", "1/3", "2/3", 0.25]], "relaxed_in": "r²SCAN", "starting_structure": "a calculated one from the Alexandria database"}, "ground_state": {"method": "r²SCAN", "program": "dft", "energy_above_hull_meV_per_atom": 126, "magnetic_order": "none"}, "notes_on_the_results": {"notes": ["By Löwdin's projections, Al's p orbital along the axis of Vzz holds 0.61 electrons, and the two across it 0.76 each on average. These counts move charge from anions to cations, so they compare only between sites with like neighbours, and to about 0.03 electron. In our tests an imbalance of under 0.2 electron followed the gradient poorly.", "At Zn and Ga, a coarser mesh of k-points may change the gradient by up to a quarter, or by 0.04 × 10²¹ V/m² where it is small.", "Where the asymmetry is near 1, Vzz's sign and axis say little."]}, "run_times": {"this_property": ["r²SCAN single point with electric field gradients, 2 runs (14 atoms): 6 s (975 k-points) and 10 s (539 k-points) on 16 vCPUs.", "r²SCAN single point (14 atoms, 490 k-points): 5 s on 16 vCPUs (AMD EPYC).", "Together these used 5.6 vCPU-minutes."]}}